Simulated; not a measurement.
{"formula": "CaLaAuTe3", "space_group": "Cmcm", "property": "phonon spectrum", "method": {"name": "harmonic phonons by finite displacements in r²SCAN+rVV10", "program": "The DFT code for the forces and phonopy 4.13 for the interpolation, with our own scripts for the force constants and sums", "known_error": "In our tests of r²SCAN on insulators without moments, the highest optical frequency at Γ, without any longitudinal shift, was typically 1.3% from the measured one (91 crystals) and the entropy at 298 K 1.2% (62), with nine in ten within about 6 and 4%, but one soft polar mode was 30% too low."}, "notes": ["The force constants are from frozen waves at 6 distinct wavevectors, on a superlattice that is at least 8 Å across.", "The LO–TO splitting is from Born charges and ε∞ found by perturbation theory with r²SCAN.", "The optical frequencies at Γ are without the shift of the longitudinal modes.", "The sums over the modes are given whether or not the crystal survives to each temperature, and leave out anharmonicity and thermal expansion.", "An instability between the calculated wavevectors could be missed, as could a weak one to a uniform strain.", "The Debye temperature is that of a Debye spectrum with the same mean frequency, and can lie far from the usual one, which rests on the sound waves.", "The dispersion's lines are in the reciprocal axes of the conventional cell, and run from Γ up to the wave that doubles the primitive cell. A point with * is interpolated, which is least sure for the lowest branches, and can make a real mode imaginary. At ζ = 0 the longitudinal modes have their shift for that direction. On a superlattice under 10 Å across, a low mode with * can be off by half or more, as one was in our test of HfVGe.", "Wavevectors q are in the reciprocal axes of the conventional cell. After ≡ comes the shortest equivalent one.", "The values leave out spin–orbit coupling.", "The remaining notes are on the crystal's structure and ground state.", "Without spin–orbit coupling, a narrow gap in r²SCAN+rVV10 of a compound of Sb, Te, Hg or Tl can be too wide as well as too narrow.", "With spin–orbit coupling a gap in r²SCAN+rVV10 is usually too narrow, so it needn't be nearer the real one than the gap without."], "caution": "Some of these results are doubtful; see the notes after them.", "values": {"has_imaginary_modes": null, "highest_frequency_cm-1": 185, "optical_frequencies_at_gamma_cm-1": [23, 23, 34, 40, 40, 44, 46, 56, 71, 71, 89, 89, 92, 92, 98, 104, 104, 107, 109, 109, 118, 119, 126, 127, 132, 133, 140, 140, 140, 141, 145, 156, 156], "highest_longitudinal_frequency_at_gamma_cm-1": 185, "frequencies_at_zone_boundary_cm-1": {"q = (1, 0, 0) ≡ (0, 1, 0)": [6, 8, 20, 29, 34, 35, 36, 36, 41, 46, 54, 76, 76, 83, 83, 84, 90, 98, 104, 106, 108, 109, 119, 120, 121, 122, 128, 131, 132, 142, 142, 144, 145, 162, 162, 165], "q = (1, 0, 1/2) ≡ (0, 1, 1/2)": [16, 16, 31, 31, 35, 35, 36, 36, 44, 44, 64, 64, 81, 81, 86, 86, 86, 86, 107, 107, 108, 108, 118, 118, 125, 125, 130, 130, 135, 135, 142, 142, 155, 155, 165, 165], "q = (0, 0, 1/2)": [19, 19, 20, 20, 31, 31, 32, 32, 50, 50, 65, 65, 81, 81, 87, 87, 92, 92, 104, 104, 107, 107, 116, 116, 128, 128, 131, 131, 139, 139, 140, 140, 149, 149, 163, 163], "q = (1/2, 1/2, 0)": [29, 31, 34, 36, 38, 41, 41, 59, 59, 69, 73, 83, 86, 90, 93, 96, 98, 98, 106, 107, 113, 118, 120, 122, 124, 125, 127, 128, 131, 132, 133, 135, 146, 146, 167, 174], "q = (1/2, 1/2, 1/2)": [29, 29, 36, 36, 40, 40, 55, 55, 68, 68, 72, 72, 88, 88, 94, 94, 97, 97, 104, 104, 119, 119, 121, 121, 126, 126, 128, 128, 131, 131, 134, 134, 147, 147, 171, 171]}, "dispersion_cm-1": {"(ζ, 0, 0)": {"ζ = 0": [0, 0, 0, 23, 23, 34, 40, 40, 44, 46, 56, 71, 71, 89, 92, 92, 92, 98, 104, 106, 107, 109, 109, 118, 119, 126, 127, 132, 133, 140, 140, 141, 145, 156, 156, 185], "ζ = 1/2*": [30, 31, 34, 36, 38, 40, 41, 58, 59, 69, 73, 84, 86, 90, 92, 94, 98, 101, 103, 106, 113, 117, 120, 123, 125, 126, 126, 129, 130, 132, 133, 135, 146, 147, 168, 173], "ζ = 1": [6, 8, 20, 29, 34, 35, 36, 36, 41, 46, 54, 76, 76, 83, 83, 84, 90, 98, 104, 106, 108, 109, 119, 120, 121, 122, 128, 131, 132, 142, 142, 144, 145, 162, 162, 165]}, "(0, ζ, 0)": {"ζ = 0": [0, 0, 0, 23, 23, 34, 40, 40, 44, 46, 58, 71, 71, 89, 89, 92, 92, 98, 104, 104, 107, 109, 117, 118, 119, 126, 132, 133, 138, 140, 140, 140, 145, 153, 156, 174], "ζ = 1/2*": [10, 16, 18, 24, 32, 33, 37, 39, 42, 45, 54, 73, 73, 79, 86, 89, 91, 105, 105, 107, 109, 109, 110, 120, 123, 125, 126, 135, 135, 141, 141, 142, 143, 156, 160, 171], "ζ = 1": [6, 8, 20, 29, 34, 35, 36, 36, 41, 46, 54, 76, 76, 83, 83, 84, 90, 98, 104, 106, 108, 109, 119, 120, 121, 122, 128, 131, 132, 142, 142, 144, 145, 162, 162, 165]}, "(0, 0, ζ)": {"ζ = 0": [0, 0, 0, 23, 23, 35, 40, 41, 44, 46, 56, 71, 71, 89, 89, 92, 92, 98, 104, 107, 108, 109, 109, 118, 126, 127, 128, 132, 140, 140, 140, 141, 145, 156, 156, 168], "ζ = 1/4*": [8, 12, 20, 22, 24, 31, 38, 40, 45, 50, 54, 74, 76, 87, 88, 89, 92, 92, 105, 106, 106, 109, 113, 118, 127, 128, 129, 132, 140, 140, 140, 140, 146, 153, 159, 167], "ζ = 1/2": [19, 19, 20, 20, 31, 31, 32, 32, 50, 50, 65, 65, 81, 81, 87, 87, 92, 92, 104, 104, 107, 107, 116, 116, 128, 128, 131, 131, 139, 139, 140, 140, 149, 149, 163, 163]}}, "density_of_states": {"bin_width_cm-1": 10, "percent_of_modes": [0, 1, 5, 12, 5, 5, 4, 3, 6, 7, 9, 8, 13, 10, 6, 2, 3, 1, 0]}, "mean_frequency_cm-1": 95, "mean_frequency_by_element_cm-1": {"Ca": 124, "La": 102, "Au": 52, "Te": 98}, "debye_temperature_of_the_mean_frequency_K": 183, "widest_gap_cm-1": 0, "zero_point_energy_meV_per_atom": 17.7, "vibrational_free_energy_meV_per_atom": {"50 K": 16, "100 K": 7, "200 K": -25, "298 K": -69, "600 K": -249, "1000 K": -548}, "vibrational_entropy_J_per_K_mol_atoms": {"50 K": 10.2, "100 K": 22.5, "200 K": 38.2, "298 K": 47.9, "600 K": 65.1, "1000 K": 77.8}, "isochoric_heat_capacity_J_per_K_mol_atoms": {"50 K": 14.0, "100 K": 21.0, "200 K": 23.8, "298 K": 24.4, "600 K": 24.8, "1000 K": 24.9}, "isochoric_specific_heat_at_298_K_J_per_g_K": 0.193, "mean_on_site_force_constant_N_per_m": {"Ca": 39, "La": 97, "Au": 47, "Te": 81}, "rms_displacement_along_one_axis_at_298_K_Å": null, "rms_displacement_along_one_axis_at_0_K_Å": null, "rms_displacement_by_axis_at_298_K_Å": null}, "structure": {"cell": {"a": 4.347, "b": 14.545, "c": 11.681}, "sites": [["Ca", "4c", 0, 0.234, 0.25], ["La", "4a", 0, 0, 0], ["Au", "4c", 0, 0.5282, 0.25], ["Te", "4c", 0, 0.9031, 0.25], ["Te", "8f", 0, 0.348, 0.571]], "relaxed_in": "r²SCAN+rVV10", "starting_structure": "a calculated one from the Alexandria database"}, "ground_state": {"method": "r²SCAN+rVV10", "program": "dft", "energy_above_hull_meV_per_atom": 86, "magnetic_order": "none"}, "notes_on_the_results": {"notes": ["The zone's boundary is listed only where a wave doubles the cell. The softest mode there has 61% of its kinetic energy on Au and 26% on Te, and moves the atoms mostly along a. Au moves furthest.", "The spectrum has no gap wider than 6 cm⁻¹.", "A mode at Γ or on the zone's boundary is too soft, beside the calculation's noise, to be sure of its frequency or that it's real, so the displacements are unsettled and may be far off, and the sums at 50 to 200 K are less sure than the rest."]}, "run_times": {"this_property": ["r²SCAN+rVV10 single point (12 atoms, 96 k-points): 32 s on 4 vCPUs (AMD EPYC).", "r²SCAN+rVV10 single point, 55 runs: from 17 s (12 atoms, 96 k-points) to 63 s (24 atoms, 48 k-points) on 16 vCPUs (AMD EPYC), summing to 37 min.", "r²SCAN DFPT permittivity and Born charges with their ground state (12 atoms, 80 k-points, 484-point k-mesh for the density and further k-points of its own for the field's response): 2.7 min on 16 vCPUs (AMD EPYC).", "phonopy, phonon spectrum and thermal properties from given force constants (12 atoms): 2 s on 4 vCPUs (AMD EPYC).", "phonopy, phonon density of states from given force constants (12 atoms): 1 s on 4 vCPUs (AMD EPYC).", "phonopy, phonon dispersion from given force constants (12 atoms): 2 s on 4 vCPUs (AMD EPYC).", "Together these used 11 vCPU-hours."]}}